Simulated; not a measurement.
{"formula": "ScRhAu2", "space_group": "I-4m2", "property": "orbital make-up of the electronic states", "method": {"name": "r²SCAN, with Löwdin's projections of the states", "program": "our DFT code", "known_error": "In our tests on 61 crystals, our DFT code and VASP agreed within 0.05 eV on a centre and 1 point on a share nine times in ten, but another choice of orbitals often changes a share by 10 to 60% of itself, and typically moves a centre by 0.1 eV, or by 0.3 for an early metal's d and 0.7 for a metal's p."}, "notes": ["Our DFT code projects the states on free atoms' orbitals, made orthogonal by Löwdin's method, and our own script averages over energy, so counts and shares are approximate.", "A shell's centre is the mean energy of the middle 80% of its filled states, over all its element's atoms, and its marks are the means around their 10% and 90% points. Its count includes its share of the bonds, so a formally empty shell has one too.", "Energies are from the Fermi level, and states are counted down to −12 eV, or −17 for Sc 3d. A shell may have gaps between its marks, so its centre is a mean and needn't be a level. Weight in a distant band can pull a mark far out, and the centre too.", "Densities of states are of both spins, and are converged to about 5%, except beside narrow peaks and in dips. Those at the Fermi level are averaged over about 0.1 eV, so beside a steep edge they take in its tail.", "The rest of the states lies in shells that aren't named, such as most elements' outer s, or in no orbital, as between the atoms. Most metals' empty p shells aren't projected on, so their neighbours' counts and shares take in part of that weight.", "The d shell of Sc is wide enough to take in part of the neighbours' states, so its weight in the filled states and at the Fermi level can be too high.", "These states are calculated without spin–orbit coupling, which would split Au 5d."], "structure": {"cell": {"a": 4.076, "c": 8.055}, "sites": [["Sc", "2a", 0, 0, 0], ["Rh", "2c", 0, 0.5, 0.25], ["Au", "2b", 0, 0, 0.5], ["Au", "2d", 0, 0.5, 0.75]], "relaxed_in": "r²SCAN", "starting_structure": "a calculated one from the Alexandria database"}, "values": {"filled_shells": {"Sc 3d": {"electrons_per_atom": 1.8, "centre_eV": -2.63, "lower_mark_eV": -6.1, "upper_mark_eV": -0.4}, "Rh 4d": {"electrons_per_atom": 8.5, "centre_eV": -1.7, "lower_mark_eV": -4.5, "upper_mark_eV": -0.7}, "Au 5d": {"electrons_per_atom": 9.6, "centre_eV": -4.83, "lower_mark_eV": -6.1, "upper_mark_eV": -2.8}}, "states_at_the_fermi_level_per_eV_per_atom": 0.41, "mean_states_per_eV_per_atom_in_ranges_from_the_fermi_level": {"−1.5 to 0 eV": 1.15, "−0.3 to 0 eV": 0.44, "0 to 0.3 eV": 0.36, "0 to 1.5 eV": 0.34}, "shares_at_the_fermi_level_percent": {"Rh 4d": 33, "Sc 3d": 27, "Au 5d": 9, "the rest": 31}, "states_at_the_fermi_level_per_eV_per_atom_of_its_element": {"Sc 3d": 0.44, "Rh 4d": 0.54, "Au 5d": 0.07}}, "ground_state": {"method": "r²SCAN", "program": "our DFT code", "energy_above_hull_meV_per_atom": 55, "magnetic_order": "none"}, "notes_on_the_results": {"notes": ["Within 1.5 eV of the Fermi level the density of states, per eV and atom and averaged over about 0.1 eV, is highest (2.13) at −1.05 eV. It stays above half of that from −1.58 to −0.58 eV, which reaches beyond those 1.5 eV. Within 1.5 eV of the Fermi level it is lowest (0.25) at +1.25 eV.", "The remaining notes are on the crystal's structure and ground state.", "The crystal lies 55 meV per atom above another structure of this formula, one from OQMD in space group P4/mmm."]}, "run_times": {"this_property": ["Our DFT code, r²SCAN single point with density of states (4 atoms, 10×10×10 k-mesh, 18×18×18 k-mesh for the density of states): 72 s on 4 vCPUs (Intel Xeon)."]}}